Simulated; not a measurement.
{"formula": "Na3Ba2USe6", "space_group": "C2/m", "property": "magnetic ground state among collinear orders", "method": {"name": "r²SCAN+rVV10", "program": "dft", "known_error": "On compounds of Ce, Yb and the actinides in our tests, it told rightly whether a magnet has a net moment or is an antiferromagnet in 29 of 41, and gave moments to 30 of 43 that have no magnetic order. Its competing phases and elements may have used any of our builds. Put on one zero, their energies agreed within 0.13 meV per atom in nine of ten, but about one magnetic run in fifty ended in another state."}, "notes": ["The moments are spins alone, and a site's is that within a sphere whose radius is about 0.4 of its atom's shortest bond.", "A label such as Se1 counts that element's sites, in the structure's order.", "The values with spin–orbit coupling rest on a further run, with no atom moved and the spins started along c. All the others leave it out. A small change in an actinide's spin doesn't show that the coupling matters little.", "A partly filled 5f shell has several states in r²SCAN, and a calculation can end in one that is up to 0.1 eV per atom above the lowest, with another gap and another ranking of the magnetic orders.", "The moments on uranium are the spins alone, without the orbital moment, which opposes the spin and is usually as large or larger. The real moments on uranium, and their order, may be quite different, or they may vanish.", "r²SCAN puts the filled 5f levels of uranium too high and the empty ones too low, so the real gap may be much wider than r²SCAN's.", "With spin–orbit coupling a gap in r²SCAN+rVV10 is usually too narrow, so it needn't be nearer the real one than the gap without."], "caution": "Some of these results are doubtful; see the notes after them.", "values": {"magnetic_order": "antiferromagnetic", "kind_of_order_is_decided_in_this_method": true, "net_moment_μB_per_formula_unit": 0.0, "site_moments_μB": {"U": [1.35, -1.35], "Se1": [0.06, -0.06], "Se2": [0.05, -0.05]}, "with_spin_orbit": {"sizes_of_spin_moments_μB": {"U": 1.22}}, "without_it_on_the_same_k_points": {"sizes_of_spin_moments_μB": {"U": 1.35}}, "list_of_orders": [{"order": "the ground state's order (spins opposed in all of the U–U pairs at 7.22 Å, none at 7.77 Å and none at 7.79 Å)", "energy_meV_per_magnetic_atom": -2.7}, {"order": "spins opposed in all of the U–U pairs at 7.22 Å, none at 7.77 Å and all at 7.79 Å", "energy_meV_per_magnetic_atom": -2.2}, {"order": "spins opposed in none of the U–U pairs at 7.22 Å, all at 7.77 Å and half at 7.79 Å", "energy_meV_per_magnetic_atom": -1.9}, {"order": "spins opposed in all of the U–U pairs at 7.22 Å, all at 7.77 Å and half at 7.79 Å", "energy_meV_per_magnetic_atom": -1.5}, {"order": "parallel spins", "energy_meV_per_magnetic_atom": 0}]}, "structure": {"cell": {"a": 7.772, "b": 13.501, "c": 7.225, "beta": 111.38}, "sites": [["Na", "2a", 0, 0, 0], ["Na", "4g", 0, 0.3385, 0], ["Ba", "4h", 0, 0.168, 0.5], ["U", "2d", 0, 0.5, 0.5], ["Se", "4i", 0.2873, 0, 0.7326], ["Se", "8j", 0.2277, 0.3545, 0.7471]], "relaxed_in": "r²SCAN+rVV10", "starting_structure": "a calculated one from the Alexandria database"}, "ground_state": {"method": "r²SCAN+rVV10", "program": "dft", "energy_above_hull_meV_per_atom": 24}, "notes_on_the_results": {"notes": ["By their coarse meshes of k-points, the list's energies can be several meV off.", "Spins are opposed in all of the U–U pairs at 7.22 Å and in none at 7.77 Å. The spins form alternating (001) layers, 6.7 Å apart. With its spins parallel, the net moment is 1.00 μB per formula unit, which counts the spin outside the spheres too.", "This is the lowest state found from seven collinear starts. The list's distances and energies, per U, are from rougher runs with fewer k-points, on the structure relaxed from parallel spins. With the full k-points, and relaxed only where that promised a gain, this state lies 2.7 meV per U below parallel spins. Relaxing this order promised next to no gain, so its structure is the one to which the parallel start relaxed. The list leaves out further states, from −1.4 up.", "The ground state's band edges weren't searched for again with spin–orbit coupling, so its gap with that may be too wide."]}}